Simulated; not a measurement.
{"formula": "NiNb3Se6", "space_group": "P6_322", "property": "surface energy and work function", "of": {"face": "(0 0 0 1)", "terminations": ["Ni, with 3 Se at 1.49 Å beneath it as cut", "3 Se, with 3 Nb at 1.66 Å beneath it as cut"]}, "method": {"name": "r²SCAN on a slab", "program": "dft", "known_error": "In our r²SCAN tests on four faces of Fe and Ni, work functions were 0.25 to 1.0 eV too low, and Fe's mean surface energy matched measurement; other magnets' are untested."}, "notes": ["Those differ slightly, which adds to the error of any difference between the runs, and can by itself fail a check.", "The slab was started in the crystal's magnetic order, and no other was tried at the face.", "The surface stress is rough: in our test on one face of a metal, it went from 0.8 to 1.9 N/m with the mesh and the thickness.", "The moments are sizes, for each element's outermost atoms, however deep those lie. Each is within a sphere whose radius is about 0.4 of its atom's shortest bond, so a change in that bond at the face changes the value by that alone.", "The cut breaks 9.5 Ni–Se (2.52 Å) and 3.2 Ni–Nb (3.15 Å) bonds per nm², for the two new faces together.", "The slab's two sides differ, so its energy and stress are their means, and any pair of numbers is in the order of the terminations.", "The slab is bare and stoichiometric. A learned potential (PET-OMat) chose its cut and starting positions, from which r²SCAN relaxed it, with its middle held. A reconstruction may have been missed, and no other thickness was tried.", "The remaining notes are on the crystal's structure and ground state.", "Without a U, r²SCAN can turn an insulating sulfide or selenide with moments into a metal, as r²SCAN did GaV₄S₈ in our tests, though most such metals had no gap in HSE06 either.", "r²SCAN can give a metal moments that are too large, or that the real one lacks, and can choose the wrong order."], "values": {"mean_surface_energy_J_per_m2": 0.47, "work_function_eV": [4.14, 5.65], "mean_tensile_surface_stress_averaged_over_directions_N_per_m": -0.1, "outer_atoms_move_out_from_slab_middle_A": [{"Ni": -0.54}, {"Se": 0.0}], "moment_within_spheres_of_topmost_atoms_μB": [{"Ni": 0.7}, {"Ni": 1.11}], "their_moment_within_spheres_in_the_crystal_μB": [{"Ni": 1.14}, {"Ni": 1.14}]}, "structure": {"cell": {"a": 6.048, "c": 12.575}, "sites": [["Ni", "2c", "1/3", "2/3", 0.25], ["Nb", "2a", 0, 0, 0], ["Nb", "4f", "1/3", "2/3", 0.5007], ["Se", "12i", 0.0023, 0.3332, 0.8682]], "relaxed_in": "r²SCAN", "starting_structure": "a calculated one from the Materials Project", "slab": {"atoms": 20, "thickness_A": 12.6, "surface_cell": {"a": 6.05, "b": 6.05, "gamma": 120.0}}}, "ground_state": {"method": "r²SCAN", "program": "dft", "energy_above_hull_meV_per_atom": 6, "magnetic_order": "antiferromagnetic"}, "notes_on_the_results": {"notes": ["Another cut of this face gives 0.43 J/m²."]}, "run_times": {"this_property": ["The learned potential PET-OMat, first guess at the structure, which DFT may not use (20 atoms): 11 s on 4 vCPUs (AMD EPYC).", "The learned potential PET-OMat, screening and relaxations of candidate slabs, 3 runs (at most 96 atoms): from 61 s (1 face) to 3.3 min (9 faces) on 16 vCPUs, summing to 5.4 min.", "r²SCAN relaxation in a fixed cell (20 atoms, 36 k-points, spin-polarised, cell with vacuum, 4 steps): 3.0 min on 4 vCPUs (Intel Xeon 6975P-C).", "r²SCAN relaxation in a fixed cell (40 atoms, 24 k-points, spin-polarised, cell with vacuum, 6 steps): 6.7 min on 16 vCPUs (AMD EPYC).", "r²SCAN single point (20 atoms, 81 k-points, spin-polarised, cell with vacuum): 6.1 min on 4 vCPUs (Intel Xeon Platinum 8488C).", "r²SCAN single point (40 atoms, 54 k-points, spin-polarised, cell with vacuum): 6.2 min on 16 vCPUs (AMD EPYC).", "r²SCAN single point (40 atoms, 324 k-points, spin-polarised): 4.7 min on 32 vCPUs (AMD EPYC).", "r²SCAN single point (20 atoms, 486 k-points, spin-polarised): 21 min on 4 vCPUs (Intel Xeon 6975P-C).", "r²SCAN relaxation in a fixed cell, 3 runs (18 k-points, spin-polarised, cell with vacuum): from 4.7 min (60 atoms, 7 steps) to 9.6 min (60 atoms, 12 steps) on 16 vCPUs (AMD EPYC), summing to 20 min.", "r²SCAN single point, 5 runs (spin-polarised): from 3.4 min (40 atoms, 45 k-points, cell with vacuum) to 11 min (60 atoms, 36 k-points, cell with vacuum) on 16 vCPUs, summing to 29 min.", "Together these used 22 vCPU-hours.", "These runs were for 5 cuts of its faces together."]}}